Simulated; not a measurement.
{"formula": "La3InC", "space_group": "Pm-3m", "property": "plasma frequency and Fermi velocity", "method": {"name": "r²SCAN", "program": "The DFT code and BoltzTraP2 26.3.1", "known_error": "In our tests on 28 metals, its plasma frequencies missed the measured ones by 13% in the median and were mostly too high, most of all in the magnets Fe and FeSn, at 1.7 and 2.6 times the measured."}, "notes": ["BoltzTraP2 interpolated the bands from 891 irreducible k-points. The sums over the Fermi surface are at 300 K, without spin–orbit coupling. The plasma frequency is Drude's, unscreened. All electrons are taken to have one mean free path λ, which isn't calculated. Correlations that make electrons heavier are left out."], "values": {"plasma_frequency_eV": 2.01, "rms_fermi_velocity_1e5_m_per_s": 2.89, "resistivity_times_mean_free_path_1e-16_ohm_m2": 38.6}, "structure": {"cell": {"a": 5.252}, "sites": [["La", "3c", 0, 0.5, 0.5], ["In", "1a", 0, 0, 0], ["C", "1b", 0.5, 0.5, 0.5]], "relaxed_in": "r²SCAN", "starting_structure": "a calculated one from the Materials Project"}, "ground_state": {"method": "r²SCAN", "program": "dft", "energy_above_hull_meV_per_atom": 5, "magnetic_order": "none"}, "run_times": {"this_property": ["r²SCAN single point with band energies, 3 runs (5 atoms, 500 k-points): from 4 s (bands at 28 k-points) to 8 s (bands at 146 k-points) on 4 vCPUs (AMD EPYC), summing to 17 s.", "r²SCAN single point with band energies, 6 runs (5 atoms, 500 k-points): from 4 s (bands at 320 k-points) to 14 s (bands at 891 k-points) on 16 vCPUs, summing to 46 s.", "BoltzTraP2, band interpolation and Boltzmann transport, 5 runs (5 atoms, 8 bands): from 4 s (70 irreducible k-points) to 13 s (891 irreducible k-points) on 4 vCPUs (Intel Xeon), summing to 36 s.", "Together these used 16 vCPU-minutes."]}}